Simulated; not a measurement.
{"formula": "Sc3IrIn2Al3", "space_group": "P-62m", "property": "electric field gradients and quadrupole couplings", "method": {"name": "r²SCAN", "program": "dft", "known_error": "These runs use's own PAW data, which differ from the ground state's."}, "notes": ["The gradients are for atoms at rest. Vzz is the tensor's principal value of largest size. A coupling is the size of eQVzz/h, for the isotope's tabulated quadrupole moment Q (Stone, IAEA, INDC(NDS)-0833, 2021).", "Spin–orbit coupling is left out, which can move the gradients at and beside Ir and In. In our tests it moved some heavy elements' by next to nothing, and Bi's in Bi₂Se₃ by over half."], "caution": "Some of these results are doubtful; see the notes after them.", "structure": {"cell": {"a": 6.939, "c": 4.206}, "sites": [["Sc", "3f", 0.3971, 0, 0], ["Ir", "1a", 0, 0, 0], ["In", "2d", "1/3", "2/3", 0.5], ["Al", "3g", 0.7741, 0, 0.5]], "relaxed_in": "r²SCAN", "starting_structure": "a calculated one from the Alexandria database"}, "values": {"sites": {"Sc": {"Vzz_1e21_V_per_m2": 1.38, "asymmetry": 0.24, "isotope": "45Sc", "quadrupole_coupling_size_MHz": 7.35, "highest_NQR_line_MHz": 1.57}, "Ir": {"Vzz_1e21_V_per_m2": -11.7, "asymmetry": 0.0, "Vzz_axis": "along c", "isotope": "191Ir", "quadrupole_coupling_size_MHz": 230, "highest_NQR_line_MHz": 115}, "In": {"Vzz_1e21_V_per_m2": -8.08, "asymmetry": 0.0, "isotope": "115In", "quadrupole_coupling_size_MHz": 151, "highest_NQR_line_MHz": 25.1}, "Al": {"Vzz_1e21_V_per_m2": -2.25, "asymmetry": 0.2, "isotope": "27Al", "quadrupole_coupling_size_MHz": 7.98, "highest_NQR_line_MHz": 2.37}}}, "ground_state": {"method": "r²SCAN", "program": "dft", "energy_above_hull_meV_per_atom": 31, "magnetic_order": "none"}, "notes_on_the_results": {"notes": ["By Löwdin's projections in the DFT code, Ir's d orbitals hold 8.15 electrons, and dxy + dx²−y² − (dxz + dyz)/2 − dz² is +0.08, with z along the axis of Vzz. These counts move charge from anions to cations, so they compare only between sites with like neighbours, and to about 0.03 electron. A positive imbalance makes Vzz more positive, but uneven p orbitals, which aren't counted, often outweigh it.", "The gradient at Ir is less sure than the known error says.", "At Sc, In and Al, a coarser mesh of k-points may change the gradient by up to a quarter, or by 0.04 × 10²¹ V/m² where it is small."]}, "run_times": {"this_property": ["r²SCAN single point with electric field gradients (9 atoms, 2,880 k-points): 39 s on 4 vCPUs (Intel Xeon).", "r²SCAN single point with electric field gradients on a coarser k-mesh as a check (9 atoms, 1,215 k-points): 43 s on 4 vCPUs (Intel Xeon).", "r²SCAN single point (9 atoms, 588 k-points): 23 s on 4 vCPUs (AMD EPYC).", "Together these used 7.0 vCPU-minutes."]}}